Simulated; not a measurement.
{"formula": "ZnF6", "space_group": "P-1", "property": "a calculation that gave no result", "of": {"calculation": "the phonons' Boltzmann equation", "settings": {"functional": "r2SCAN", "temperature": 300, "grain": 100}}, "method": {"name": "the phonons' Boltzmann equation, for the crystal as relaxed in r²SCAN+rVV10", "program": "dft"}, "notes": ["The remaining notes are on the crystal's structure and ground state.", "The gap of a halide in r²SCAN+rVV10 is typically 25 to 35% too narrow, by our tests."], "structure": {"cell": {"a": 2.973, "b": 5.263, "c": 5.684, "alpha": 98.42, "beta": 95.73, "gamma": 88.01}, "sites": [["Zn", "1a", 0, 0, 0], ["F", "2i", 0.0073, 0.6518, 0.2012], ["F", "2i", 0.2021, 0.7259, 0.4423], ["F", "2i", 0.4742, 0.839, 0.812]], "relaxed_in": "r²SCAN+rVV10", "starting_structure": "a calculated one from the Alexandria database"}, "ground_state": {"method": "r²SCAN+rVV10", "program": "dft", "energy_above_hull_meV_per_atom": 125, "magnetic_order": "none"}, "notes_on_the_results": {"notes": ["The conductivity isn't settled, since the fitted force constants miss the harmonic forces by 6.0%, where the limit is 5%. That is a failure of the fit, which can come of displacing a loosely held atom too far, and isn't a finding about the crystal."]}, "run_times": {"this_calculation": ["Drawing of randomly displaced supercells: 1 s on 4 vCPUs (Intel Xeon).", "r²SCAN+rVV10 single point, 84 runs: from 4 s to 15 s (both of those: 35 atoms, 18 k-points) on 16 vCPUs, summing to 9.7 min.", "r²SCAN+rVV10 single point, 126 runs: from 5 s (21 atoms, 18 k-points) to 17 s (35 atoms, 12 k-points) on 4 vCPUs (AMD EPYC), summing to 20 min.", "r²SCAN DFPT permittivity and Born charges with their ground state (7 atoms, 180 k-points, further k-points of its own for the field's response): 39 s on 16 vCPUs (Intel Xeon).", "phono3py, harmonic phonons, after a fit of force constants to given forces (7 atoms, 1,683 q-points): 68 s on 16 vCPUs (Intel Xeon).", "Together these used 4.4 vCPU-hours."]}}